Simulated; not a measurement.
{"formula": "Li2Ag4InGa", "space_group": "P4/mmm", "property": "optical response and colour of a metal", "method": {"name": "r²SCAN", "program": "dft", "known_error": "In our tests on 21 metals, its reflectance near 633 nm missed the measured one by 4 percentage points in the median, but by 19 to 28 in copper, TiN and AuAl₂, and in an earlier test by 38 in VN."}, "notes": ["The spectrum is that of independent particles, without local fields or spin–orbit coupling. The free electrons' damping isn't calculated, but taken as 0.1 eV. The transitions between bands are smeared by 0.1 eV, and their lifetimes, which would smooth peaks and dips, are left out.", "A reflectance is a flat surface's at normal incidence, and the colour is that of its mirror reflection in daylight. They and ε are means over polarisations. The film is free-standing and has that mean ε, and the sunlight is AM1.5G. The sphere is far smaller than the wavelength, and a value for a range is a mean over photon energy. The dip is the lowest clear local minimum from 390 to 750 nm, and its place is only rough.", "r²SCAN puts the filled d bands of Ag too high, so any transitions from them begin too low, in a true metal by some tenths of an eV.", "The lowest plasmon is taken as the first energy at which ε₁ rises through zero with an ε₂ under 2, or under 5 if that zero is sharp. The strongest peak of energy loss can lie far higher. Over 8 eV ε₁ often grazes zero, so the plasmon can be many eV wide, and another zero could have counted. Its energy hasn't been tested against measurement."], "values": {"unscreened_plasma_energy_of_free_electrons_eV": 8.01, "least_unscreened_plasma_energy_over_polarisations_eV": 7.82, "polarisation_of_plasmon_and_onset": "none, as they are those of the mean ε", "lowest_plasmon_eV": 8.41, "interband_onset_eV": null, "reflectance_percent": {"450 nm": 30, "550 nm": 82, "633 nm": 91, "650 nm": 92}, "permittivity_at_633_nm": {"ε1": -14, "ε2": 2.6}, "dip_in_reflectance": {"wavelength_nm": 460, "reflectance_percent": 29}, "interband_ε2": {"0.5 eV": 37, "0.75 eV": 30, "1 eV": 20, "1.25 eV": 7.7, "1.5 eV": 4.0, "2 eV": 1.7, "3 eV": 9.8, "5 eV": 4.4}, "plasmonic_quality_−ε1/ε2_at_633_nm": 5.4, "colour_CIELAB": {"L*": 91, "a*": -4, "b*": 43, "C*": 43}, "sunlight_absorbed_by_an_opaque_piece_percent": 18, "daylight_through_a_10_nm_film_percent": 62, "width_of_hyperbolic_range_eV": 0.0, "absorption_of_a_small_sphere_in_water_um2_per_um3": {"400 to 700 nm": 33, "700 to 1350 nm": 1.1}, "mean_interband_ε2_from_800_to_2500_nm": 19}, "structure": {"cell": {"a": 4.451, "c": 6.741}, "sites": [["Li", "1a", 0, 0, 0], ["Li", "1d", 0.5, 0.5, 0.5], ["Ag", "4i", 0, 0.5, 0.2314], ["In", "1b", 0, 0, 0.5], ["Ga", "1c", 0.5, 0.5, 0]], "relaxed_in": "r²SCAN", "starting_structure": "a calculated one from the Open Quantum Materials Database"}, "ground_state": {"method": "r²SCAN", "program": "dft", "energy_above_hull_meV_per_atom": 0, "magnetic_order": "none"}, "notes_on_the_results": {"notes": ["The free electrons' plasma energy is 8.01 eV (8.1 across c and 7.8 along c). The mean ε₁ first rises through zero at 2.67 eV, but with an ε₂ of 4.4 that is too damped to count as a plasmon. With such a loss a zero counts only if its width is under a fifth of its energy, and this one's width is 0.55 eV. The lowest zero that is sharp, or has little loss, is the plasmon at 8.41 eV. By axis, the lowest plasmons are: none under 8 eV (a zero at 2.69 eV is too damped) across c and 2.63 eV along c.", "Up to 8 eV, the mean ε₂ of the transitions between bands has a local peak of 12 at 3.3 eV. It is already over 1 at 0.3 eV, the lowest energy that is looked at, so no onset is given. A clear window, in which it stays under 1 just above the plasmon, is looked for only where the plasmon lies under 5 eV.", "At 633 nm, depending on the polarisation, it reflects 92% across c and 90% along c, a contrast of 2 points.", "Between 0.5 and 5 eV, a small sphere of it in water absorbs with its most prominent peak at 2.48 eV, where its cross-section for each volume is 95 μm² per μm³ and ε is −3.7 + 2.6i for the polarisation that absorbs most. The sphere's plasmon needs ε₁ near −3.5 and a small ε₂.", "From 3.01 eV to 3.08 eV, ε₁ is negative for one polarisation and positive for another, and that is the widest of several such stretches. But to count as hyperbolic it has to be larger in size than ε₂ in both, and no such range is 0.05 eV wide. Within that stretch it comes nearest at 3.04 eV, where ε is 0.31 + 9.4i across c and −0.41 + 13i along c."]}, "run_times": {"this_property": ["r²SCAN single point with independent-particle optics (8 atoms, 490 k-points, 245-point k-mesh for the optics, 97 bands, k·p interpolation between the k-points): 86 s on 4 vCPUs (Intel Xeon)."]}}